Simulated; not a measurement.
{"formula": "Pd2AuZn5", "space_group": "I4/mmm", "property": "relaxed structure and formation energy", "method": {"name": "r²SCAN", "program": "dft", "known_error": "On alloys and other crystals with few anions or none in our tests, it missed measured formation enthalpies by 0.05 eV per atom and volumes by 1.5% on average. Its competing phases and elements may have used any of our builds. Put on one zero, their energies agreed within 0.13 meV per atom in nine of ten, but about one magnetic run in fifty ended in another state."}, "notes": ["A learned potential took the relaxation's first steps, and DFT finished it. No distortion of lower symmetry was looked for, except any that an order of spins or orbitals brings, so the crystal may be unstable against one.", "The values with spin–orbit coupling rest on a further run, with no atom moved. All the others leave it out.", "The hull is built from a list of measured and predicted phases of these elements, in the same method. Most of those were relaxed by a learned potential and then loosely by DFT, which in a few left the potential's cell as it was.", "In our tests the cohesive energies of 22 transition metals missed by 0.4 eV per atom on average, and a compound carries its elements' errors in proportion.", "The states at the Fermi level are averaged over about 0.1 eV.", "A label such as Zn1 counts that element's sites, in the structure's order.", "The formation energy is relative to fcc Pd (ferromagnetic in r²SCAN, unlike the real metal; the moments lower that metal by about 10 meV per Pd atom), fcc Au and hcp Zn.", "Our list of phases has no other structure of this formula, so none was compared."], "values": {"formation_energy_eV_per_atom": -0.359, "energy_above_hull_meV_per_atom": 36, "cohesive_energy_eV_per_atom": 2.73, "band_gap_eV": 0.0, "states_at_fermi_level_per_eV_per_atom": 0.29, "unenhanced_sommerfeld_coefficient_mJ_per_K2_per_mol_of_atoms": 0.69, "density_g_per_cm3": 10.56, "volume_Å3_per_atom": 14.49, "magnetic_order": "none", "formation_energy_with_spin_orbit_eV_per_atom": -0.363, "band_gap_with_spin_orbit_eV": 0.0, "states_at_fermi_level_with_spin_orbit_per_eV_per_atom": 0.29, "dimensions_of_bonding": 3, "is_polar": false, "nearest_neighbours_Å": {"Pd–Zn": 2.62, "Au–Zn": 2.74, "Zn–Zn": 2.74}, "neighbours": {"Pd": "8 Zn (4 at 2.62 and 4 at 2.63 Å) and 4 Pd at 2.89 Å [cuboctahedron]", "Au": "12 Zn (8 at 2.74 and 4 at 2.89 Å) [cuboctahedron]", "Zn1": "8 Zn at 2.74 Å and 4 Au at 2.89 Å [cuboctahedron]", "Zn2": "4 Pd (2 at 2.62 and 2 at 2.63 Å), 2 Au at 2.74 Å and 6 Zn (2 at 2.74 and 4 at 2.89 Å)"}, "shortest_distances_of_other_pairs_Å": {"Pd–Au": 3.48}, "lowest_mixture_of_other_formulas": [{"formula": "PdZn3", "space_group": "I4/mmm", "share_of_atoms": 0.5, "formation_energy_eV_per_atom": -0.376, "structure_is_from": "the Materials Project"}, {"formula": "PdZn", "space_group": "P4/mmm", "share_of_atoms": 0.25, "formation_energy_eV_per_atom": -0.596, "structure_is_from": "the Materials Project"}, {"formula": "AuZn", "space_group": "P2_13", "share_of_atoms": 0.25, "formation_energy_eV_per_atom": -0.232, "structure_is_by_analogy": true}], "energy_above_that_mixture_meV_per_atom": 36}, "structure": {"cell": {"a": 4.085, "c": 13.89}, "sites": [["Pd", "4e", 0, 0, 0.2507], ["Au", "2a", 0, 0, 0], ["Zn", "2b", 0, 0, 0.5], ["Zn", "8g", 0, 0.5, 0.131]], "relaxed_in": "r²SCAN", "before_relaxation": {"source": "a calculated one from the Alexandria database", "space_group": "I4/mmm", "cell": {"a": 4.047, "c": 14.756}, "sites": [["Pd", "4e", 0, 0, 0.2502], ["Au", "2a", 0, 0, 0], ["Zn", "2b", 0, 0, 0.5], ["Zn", "8g", 0, 0.5, 0.1322]]}}, "notes_on_the_results": {"notes": ["The AuZn in the mixture lies 10 meV per atom below a measured form, which is in space group Pm-3m (COD 1510322).", "No lower state came from starting with parallel spins."]}, "run_times": {"relaxation_and_ground_state": ["The learned potential PET-MAD, first guess at the structure, which DFT may not use (8 atoms): 14 s on 4 vCPUs (AMD EPYC).", "r²SCAN single point, 5 runs (8 atoms): from 7 s (288 k-points, light settings) to 16 s (800 k-points) on 4 vCPUs (AMD EPYC), summing to 53 s.", "r²SCAN relaxation (8 atoms, 400 k-points, 6 steps): 19 s on 4 vCPUs (AMD EPYC).", "r²SCAN single point with band energies (8 atoms, 400 k-points, bands at 172 k-points): 28 s on 4 vCPUs (AMD EPYC).", "r²SCAN single point with density of states (8 atoms, 147 k-points, 1,176-point k-mesh for the density of states): 14 s on 4 vCPUs (AMD EPYC).", "r²SCAN+SOC single point with density of states (8 atoms, 147 k-points, 1,176-point k-mesh for the density of states): 15 s on 16 vCPUs (AMD EPYC).", "Together these used 13 vCPU-minutes."]}}